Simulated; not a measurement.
{"material": "amorphous Ta₀.₉La₀.₁O₂.₄ on 4H-SiC", "family": "amorphous insulators on GaN and silicon carbide", "design": {"channel": "4H-SiC", "host": "Ta", "guest": "La", "share": 0.1, "nitrogen": 0}, "what": "one periodic stack of amorphous Ta₀.₉La₀.₁O₂.₄ and 4H-SiC(0001), with two interfaces", "formula": "La3Ta25C120H24O79Si120", "method": "Quenched from the melt with the learned potential PET-MAD, and partly relaxed in r²SCAN with the channel's inner planes held. The barriers use this stack's line-up, HSE06 edges for the channel, and dielectric-dependent PBE0 edges for the vibrating glass. The channel is two mirrored halves, whose backs are capped with hydrogen and face each other across a gap.", "check_against_measurements": {"summary": "Barriers for holes were compared with 18 photoemission values from three groups, mostly of simple oxides on GaN. A change of insulator within one group's values was 0.63 eV off, against 1.03 eV for predicting no change, but among the metal oxides alone it was hardly better than predicting no change. Barriers for electrons failed the same check (1.6 eV off, no better than no change), and oxynitrides, the interface's own dipole and the other properties are unchecked.", "properties": {"barrier for holes": {"bar": "missed, with an error in a change of 0.63 eV, where 0.5 was allowed and predicting no change gives 1.03", "least_change_taken_as_resolved": "0.65 eV"}}, "failed": {"barrier for electrons": "an error in a change of 1.63 eV, against a bar of 0.50 and 1.60 for predicting no change"}}, "known_limit": "Against 12 measured cases on GaN and SiC, ten of this method's conduction edges were within about 0.8 eV, as often high as low. MgO's was about 3 eV too low, and that of an oxide of Al and Ti 1.5 eV too high. So a change in the barrier for electrons between insulators was no better than predicting none.", "caveats": ["By our own rule, a cell is partly crystallised if its cations' strongest Bragg peak is over half a perfect crystal's. Glassy ones have 0.15 to 0.4 of it, and some lie between.", "The hybrid's gaps of these glasses can miss those of real films by about 2 eV either way. Silica's is 9.9 eV against a measured 8.9 (Afanas'ev and Stesmans, 2000), and MgO's barriers on GaN are 2.3 eV for holes and 0.1 for electrons, against a measured 1.2 and 2.8 (Supardan and colleagues, 2019)."], "quench_ps": 13.8, "partly_crystallised": false, "strongest_bragg_peak_of_the_cations": 0.237, "barriers_ev": {"electrons": 0.699, "holes": 1.736}, "r2scan_gap_at_one_k_point_ev": 2.381, "largest_force_left_ev_angstrom": 0.12, "structure_from_learned_potential": {"lattice_angstrom": [[9.228, 5.328, 0.0], [-9.228, 5.328, 0.0], [0.0, 0.0, 45.834]], "sites_fractional": [["Si", 0.0017, 0.5035, 0.5958], ["Si", 0.1661, 0.8379, 0.5968], ["Si", 0.9978, 0.9997, 0.6], ["Si", 0.1634, 0.3349, 0.5983], ["Si", 0.331, 0.6714, 0.5999], ["Si", 0.3423, 0.1753, 0.6007], ["Si", 0.4996, 0.5027, 0.5984], ["Si", 0.6695, 0.8335, 0.5993], ["Si", 0.4946, 0.9959, 0.5988], ["Si", 0.6722, 0.345, 0.5982], ["Si", 0.8359, 0.6714, 0.5954], ["Si", 0.829, 0.1699, 0.5982], ["C", 0.1675, 0.6706, 0.5836], ["C", 0.3342, 0.0051, 0.5846], ["C", 0.1683, 0.1679, 0.5869], ["C", 0.3314, 0.5029, 0.5856], ["C", 0.5018, 0.8331, 0.5853], ["C", 0.5033, 0.3391, 0.5843], ["C", 0.6664, 0.668, 0.5841], ["C", 0.8332, 0.0032, 0.5855], ["C", 0.6623, 0.1692, 0.5855], ["C", 0.8365, 0.5052, 0.5829], ["C", 0.0004, 0.8386, 0.5834], ["C", 0.9979, 0.334, 0.5837], ["Si", 0.1672, 0.6674, 0.5428], ["Si", 0.3338, 0.0016, 0.5434], ["Si", 0.167, 0.1664, 0.5442], ["Si", 0.3329, 0.5007, 0.5437], ["Si", 0.5004, 0.833, 0.5437], ["Si", 0.5004, 0.334, 0.5433], ["Si", 0.666, 0.6667, 0.543], ["Si", 0.8333, 0.0005, 0.5437], ["Si", 0.6653, 0.1668, 0.5436], ["Si", 0.8336, 0.5006, 0.5423], ["Si", 0.0003, 0.8348, 0.5426], ["Si", 0.9997, 0.3331, 0.5428], ["C", 0.1667, 0.5, 0.5294], ["C", 0.3333, 0.8333, 0.5294], ["C", 0.1667, 1.0, 0.5294], ["C", 0.3333, 0.3333, 0.5294], ["C", 0.5, 0.6667, 0.5294], ["C", 0.5, 0.1667, 0.5294], ["C", 0.6667, 0.5, 0.5294], ["C", 0.8333, 0.8333, 0.5294], ["C", 0.6667, 1.0, 0.5294], ["C", 0.8333, 0.3333, 0.5294], ["C", 0.0, 0.6667, 0.5294], ["C", 0.0, 0.1667, 0.5294], ["Si", 0.1667, 0.5, 0.488], ["Si", 0.3333, 0.8333, 0.488], ["Si", 0.1667, 1.0, 0.488], ["Si", 0.3333, 0.3333, 0.488], ["Si", 0.5, 0.6667, 0.488], ["Si", 0.5, 0.1667, 0.488], ["Si", 0.6667, 0.5, 0.488], ["Si", 0.8333, 0.8333, 0.488], ["Si", 0.6667, 1.0, 0.488], ["Si", 0.8333, 0.3333, 0.488], ["Si", 0.0, 0.6667, 0.488], ["Si", 0.0, 0.1667, 0.488], ["C", 0.1667, 0.6667, 0.4743], ["C", 0.3333, 0.0, 0.4743], ["C", 0.1667, 0.1667, 0.4743], ["C", 0.3333, 0.5, 0.4743], ["C", 0.5, 0.8333, 0.4743], ["C", 0.5, 0.3333, 0.4743], ["C", 0.6667, 0.6667, 0.4743], ["C", 0.8333, 0.0, 0.4743], ["C", 0.6667, 0.1667, 0.4743], ["C", 0.8333, 0.5, 0.4743], ["C", 0.0, 0.8333, 0.4743], ["C", 0.0, 0.3333, 0.4743], ["Si", 0.1667, 0.6667, 0.4331], ["Si", 0.3333, 0.0, 0.4331], ["Si", 0.1667, 0.1667, 0.4331], ["Si", 0.3333, 0.5, 0.4331], ["Si", 0.5, 0.8333, 0.4331], ["Si", 0.5, 0.3333, 0.4331], ["Si", 0.6667, 0.6667, 0.4331], ["Si", 0.8333, 0.0, 0.4331], ["Si", 0.6667, 0.1667, 0.4331], ["Si", 0.8333, 0.5, 0.4331], ["Si", 0.0, 0.8333, 0.4331], ["Si", 0.0, 0.3333, 0.4331], ["C", 1.0, 0.5, 0.4195], ["C", 0.1667, 0.8333, 0.4195], ["C", 0.0, 0.0, 0.4195], ["C", 0.1667, 0.3333, 0.4195], ["C", 0.3333, 0.6667, 0.4195], ["C", 0.3333, 0.1667, 0.4195], ["C", 0.5, 0.5, 0.4195], ["C", 0.6667, 0.8333, 0.4195], ["C", 0.5, 1.0, 0.4195], ["C", 0.6667, 0.3333, 0.4195], ["C", 0.8333, 0.6667, 0.4195], ["C", 0.8333, 0.1667, 0.4195], ["Si", 1.0, 0.5, 0.3782], ["Si", 0.1667, 0.8333, 0.3782], ["Si", 0.0, 0.0, 0.3782], ["Si", 0.1667, 0.3333, 0.3782], ["Si", 0.3333, 0.6667, 0.3782], ["Si", 0.3333, 0.1667, 0.3782], ["Si", 0.5, 0.5, 0.3782], ["Si", 0.6667, 0.8333, 0.3782], ["Si", 0.5, 1.0, 0.3782], ["Si", 0.6667, 0.3333, 0.3782], ["Si", 0.8333, 0.6667, 0.3782], ["Si", 0.8333, 0.1667, 0.3782], ["C", 0.1667, 0.6667, 0.3644], ["C", 0.3333, 0.0, 0.3644], ["C", 0.1667, 0.1667, 0.3644], ["C", 0.3333, 0.5, 0.3644], ["C", 0.5, 0.8333, 0.3644], ["C", 0.5, 0.3333, 0.3644], ["C", 0.6667, 0.6667, 0.3644], ["C", 0.8333, 0.0, 0.3644], ["C", 0.6667, 0.1667, 0.3644], ["C", 0.8333, 0.5, 0.3644], ["C", 0.0, 0.8333, 0.3644], ["C", 0.0, 0.3333, 0.3644], ["H", 0.1667, 0.6667, 0.3411], ["H", 0.3333, 0.0, 0.3411], ["H", 0.1667, 0.1667, 0.3411], ["H", 0.3333, 0.5, 0.3411], ["H", 0.5, 0.8333, 0.3411], ["H", 0.5, 0.3333, 0.3411], ["H", 0.6667, 0.6667, 0.3411], ["H", 0.8333, 0.0, 0.3411], ["H", 0.6667, 0.1667, 0.3411], ["H", 0.8333, 0.5, 0.3411], ["H", 0.0, 0.8333, 0.3411], ["H", 0.0, 0.3333, 0.3411], ["Si", 0.9968, 0.4983, 0.0], ["Si", 0.1696, 0.8329, 0.9993], ["Si", 0.002, 0.9991, 0.9981], ["Si", 0.1735, 0.3373, 0.9983], ["Si", 0.3344, 0.6713, 0.9999], ["Si", 0.3339, 0.1666, 0.0018], ["Si", 0.5007, 0.5017, 0.0019], ["Si", 0.6644, 0.8356, 0.0028], ["Si", 0.4986, 0.0044, 0.0008], ["Si", 0.6639, 0.3323, 0.0006], ["Si", 0.8288, 0.6663, 0.9997], ["Si", 0.8312, 0.1689, 0.0004], ["C", 0.1651, 0.6651, 0.0134], ["C", 0.3314, 0.9994, 0.0148], ["C", 0.1654, 0.1672, 0.0127], ["C", 0.3345, 0.5037, 0.0135], ["C", 0.4989, 0.8374, 0.0143], ["C", 0.5001, 0.335, 0.0146], ["C", 0.6662, 0.6687, 0.0149], ["C", 0.8357, 0.0018, 0.0127], ["C", 0.6653, 0.1679, 0.0147], ["C", 0.8306, 0.5007, 0.0134], ["C", 0.9999, 0.8321, 0.0121], ["C", 0.0034, 0.3338, 0.0128], ["Si", 0.1663, 0.6663, 0.0547], ["Si", 0.3329, 0.9996, 0.0554], ["Si", 0.1657, 0.1666, 0.0545], ["Si", 0.3329, 0.5006, 0.0549], ["Si", 0.4994, 0.8341, 0.0553], ["Si", 0.5003, 0.3336, 0.0554], ["Si", 0.6667, 0.6668, 0.0556], ["Si", 0.8345, 0.0007, 0.0547], ["Si", 0.6662, 0.1669, 0.0553], ["Si", 0.8328, 0.5002, 0.0548], ["Si", 0.0002, 0.8332, 0.0543], ["Si", 0.0012, 0.3336, 0.0544], ["C", 0.1667, 0.5, 0.0686], ["C", 0.3333, 0.8333, 0.0686], ["C", 0.1667, 1.0, 0.0686], ["C", 0.3333, 0.3333, 0.0686], ["C", 0.5, 0.6667, 0.0686], ["C", 0.5, 0.1667, 0.0686], ["C", 0.6667, 0.5, 0.0686], ["C", 0.8333, 0.8333, 0.0686], ["C", 0.6667, 1.0, 0.0686], ["C", 0.8333, 0.3333, 0.0686], ["C", 0.0, 0.6667, 0.0686], ["C", 0.0, 0.1667, 0.0686], ["Si", 0.1667, 0.5, 0.1099], ["Si", 0.3333, 0.8333, 0.1099], ["Si", 0.1667, 1.0, 0.1099], ["Si", 0.3333, 0.3333, 0.1099], ["Si", 0.5, 0.6667, 0.1099], ["Si", 0.5, 0.1667, 0.1099], ["Si", 0.6667, 0.5, 0.1099], ["Si", 0.8333, 0.8333, 0.1099], ["Si", 0.6667, 1.0, 0.1099], ["Si", 0.8333, 0.3333, 0.1099], ["Si", 0.0, 0.6667, 0.1099], ["Si", 0.0, 0.1667, 0.1099], ["C", 0.1667, 0.6667, 0.1236], ["C", 0.3333, 0.0, 0.1236], ["C", 0.1667, 0.1667, 0.1236], ["C", 0.3333, 0.5, 0.1236], ["C", 0.5, 0.8333, 0.1236], ["C", 0.5, 0.3333, 0.1236], ["C", 0.6667, 0.6667, 0.1236], ["C", 0.8333, 0.0, 0.1236], ["C", 0.6667, 0.1667, 0.1236], ["C", 0.8333, 0.5, 0.1236], ["C", 0.0, 0.8333, 0.1236], ["C", 0.0, 0.3333, 0.1236], ["Si", 0.1667, 0.6667, 0.1648], ["Si", 0.3333, 0.0, 0.1648], ["Si", 0.1667, 0.1667, 0.1648], ["Si", 0.3333, 0.5, 0.1648], ["Si", 0.5, 0.8333, 0.1648], ["Si", 0.5, 0.3333, 0.1648], ["Si", 0.6667, 0.6667, 0.1648], ["Si", 0.8333, 0.0, 0.1648], ["Si", 0.6667, 0.1667, 0.1648], ["Si", 0.8333, 0.5, 0.1648], ["Si", 0.0, 0.8333, 0.1648], ["Si", 0.0, 0.3333, 0.1648], ["C", 1.0, 0.5, 0.1784], ["C", 0.1667, 0.8333, 0.1784], ["C", 0.0, 0.0, 0.1784], ["C", 0.1667, 0.3333, 0.1784], ["C", 0.3333, 0.6667, 0.1784], ["C", 0.3333, 0.1667, 0.1784], ["C", 0.5, 0.5, 0.1784], ["C", 0.6667, 0.8333, 0.1784], ["C", 0.5, 1.0, 0.1784], ["C", 0.6667, 0.3333, 0.1784], ["C", 0.8333, 0.6667, 0.1784], ["C", 0.8333, 0.1667, 0.1784], ["Si", 1.0, 0.5, 0.2197], ["Si", 0.1667, 0.8333, 0.2197], ["Si", 0.0, 0.0, 0.2197], ["Si", 0.1667, 0.3333, 0.2197], ["Si", 0.3333, 0.6667, 0.2197], ["Si", 0.3333, 0.1667, 0.2197], ["Si", 0.5, 0.5, 0.2197], ["Si", 0.6667, 0.8333, 0.2197], ["Si", 0.5, 1.0, 0.2197], ["Si", 0.6667, 0.3333, 0.2197], ["Si", 0.8333, 0.6667, 0.2197], ["Si", 0.8333, 0.1667, 0.2197], ["C", 0.1667, 0.6667, 0.2335], ["C", 0.3333, 0.0, 0.2335], ["C", 0.1667, 0.1667, 0.2335], ["C", 0.3333, 0.5, 0.2335], ["C", 0.5, 0.8333, 0.2335], ["C", 0.5, 0.3333, 0.2335], ["C", 0.6667, 0.6667, 0.2335], ["C", 0.8333, 0.0, 0.2335], ["C", 0.6667, 0.1667, 0.2335], ["C", 0.8333, 0.5, 0.2335], ["C", 0.0, 0.8333, 0.2335], ["C", 0.0, 0.3333, 0.2335], ["H", 0.1667, 0.6667, 0.2568], ["H", 0.3333, 0.0, 0.2568], ["H", 0.1667, 0.1667, 0.2568], ["H", 0.3333, 0.5, 0.2568], ["H", 0.5, 0.8333, 0.2568], ["H", 0.5, 0.3333, 0.2568], ["H", 0.6667, 0.6667, 0.2568], ["H", 0.8333, 0.0, 0.2568], ["H", 0.6667, 0.1667, 0.2568], ["H", 0.8333, 0.5, 0.2568], ["H", 0.0, 0.8333, 0.2568], ["H", 0.0, 0.3333, 0.2568], ["O", 0.9714, 0.4813, 0.9649], ["O", 0.588, 0.8578, 0.8598], ["O", 0.6513, 0.8254, 0.9665], ["O", 0.6574, 0.8528, 0.7583], ["O", 0.0482, 0.1164, 0.7865], ["O", 0.8945, 0.5672, 0.7895], ["O", 0.3452, 0.6935, 0.9642], ["Ta", 0.2334, 0.2847, 0.7702], ["La", 0.5783, 0.1614, 0.6672], ["O", 0.6999, 0.3782, 0.6336], ["Ta", 0.0278, 0.6114, 0.8886], ["O", 0.2333, 0.215, 0.6815], ["Ta", 0.1348, 0.958, 0.7778], ["O", 0.0076, 0.9903, 0.9618], ["O", 0.0512, 0.0953, 0.8986], ["O", 0.0365, 0.8017, 0.9074], ["O", 0.959, 0.1672, 0.6831], ["O", 0.8053, 0.6455, 0.6831], ["O", 0.1692, 0.8245, 0.7573], ["O", 0.846, 0.6777, 0.6315], ["O", 0.8169, 0.1206, 0.8806], ["Ta", 0.7972, 0.8734, 0.732], ["O", 0.3521, 0.976, 0.6825], ["Ta", 0.5596, 0.6362, 0.7682], ["O", 0.005, 0.6835, 0.8531], ["O", 0.7914, 0.8283, 0.9152], ["O", 0.143, 0.3334, 0.6341], ["O", 0.3489, 0.1724, 0.9668], ["Ta", 0.2671, 0.5531, 0.7145], ["O", 0.0608, 0.6747, 0.6777], ["Ta", 0.9918, 0.318, 0.6598], ["O", 0.9682, 0.2987, 0.9203], ["O", 0.8429, 0.3742, 0.6801], ["O", 0.8161, 0.1791, 0.9656], ["O", 0.8647, 0.2862, 0.7784], ["O", 0.1274, 0.5699, 0.7405], ["O", 0.226, 0.3723, 0.8993], ["Ta", 0.6585, 0.693, 0.9421], ["O", 0.6912, 0.8218, 0.6349], ["Ta", 0.6152, 0.0205, 0.882], ["Ta", 0.0288, 0.2642, 0.8808], ["O", 0.3966, 0.5007, 0.6929], ["O", 0.8259, 0.1846, 0.6339], ["O", 0.9885, 0.929, 0.6944], ["O", 0.6492, 0.1917, 0.9157], ["O", 0.4433, 0.3133, 0.9191], ["O", 0.2087, 0.6914, 0.9095], ["O", 0.7219, 0.8489, 0.6923], ["O", 0.5813, 0.2414, 0.802], ["O", 0.4958, 0.5006, 0.634], ["O", 0.4757, 0.9753, 0.6341], ["Ta", 0.9559, 0.2162, 0.8045], ["O", 0.3323, 0.7272, 0.695], ["O", 0.3243, 0.1651, 0.8498], ["O", 0.49, 0.7264, 0.8046], ["Ta", 0.6697, 0.8281, 0.8257], ["O", 0.5225, 0.0737, 0.8549], ["La", 0.2522, 0.6863, 0.7832], ["Ta", 0.9933, 0.9357, 0.9211], ["O", 0.1857, 0.1015, 0.7423], ["O", 0.4862, 0.0108, 0.965], ["O", 0.298, 0.1523, 0.7903], ["O", 0.008, 0.8571, 0.8084], ["O", 0.7995, 0.6658, 0.9637], ["O", 0.5097, 0.894, 0.914], ["O", 0.12, 0.4546, 0.6859], ["Ta", 0.0866, 0.1241, 0.7088], ["O", 0.1902, 0.8321, 0.9641], ["O", 0.7843, 0.772, 0.8496], ["O", 0.7431, 0.479, 0.8357], ["O", 0.5447, 0.3441, 0.6858], ["O", 0.8631, 0.3002, 0.832], ["Ta", 0.4785, 0.1711, 0.937], ["O", 0.0508, 0.4581, 0.8745], ["O", 0.9766, 0.9735, 0.6358], ["O", 0.0543, 0.2319, 0.8423], ["Ta", 0.4113, 0.3705, 0.667], ["O", 0.995, 0.4977, 0.6319], ["Ta", 0.2722, 0.8055, 0.6625], ["Ta", 0.8739, 0.5419, 0.6598], ["O", 0.1901, 0.3335, 0.7328], ["O", 0.3178, 0.6861, 0.635], ["Ta", 0.4032, 0.1078, 0.8237], ["O", 0.3914, 0.6333, 0.75], ["Ta", 0.3331, 0.8275, 0.9365], ["O", 0.2792, 0.9182, 0.8074], ["O", 0.2105, 0.352, 0.9626], ["O", 0.6552, 0.3187, 0.9644], ["Ta", 0.3466, 0.4116, 0.93], ["O", 0.7006, 0.6837, 0.8003], ["O", 0.8659, 0.4931, 0.9116], ["O", 0.1659, 0.8393, 0.632], ["O", 0.3394, 0.004, 0.9192], ["La", 0.9616, 0.6524, 0.7326], ["Ta", 0.8616, 0.6778, 0.8255], ["Ta", 0.8381, 0.3313, 0.9381], ["O", 0.9454, 0.8495, 0.7527], ["Ta", 0.8328, 0.8266, 0.662], ["O", 0.4313, 0.4332, 0.7762], ["Ta", 0.7788, 0.3686, 0.8057], ["O", 0.1533, 0.3847, 0.7917], ["O", 0.9134, 0.0727, 0.734], ["O", 0.7892, 0.0156, 0.8131], ["O", 0.3759, 0.2041, 0.6357], ["O", 0.508, 0.5115, 0.9659], ["O", 0.6862, 0.6415, 0.7398], ["O", 0.493, 0.6002, 0.9173]]}, "structure_after_r2scan": {"lattice_angstrom": [[9.228, 5.328, 0.0], [-9.228, 5.328, 0.0], [0.0, 0.0, 45.834]], "sites_fractional": [["Si", 0.001, 0.5004, 0.5961], ["Si", 0.1668, 0.8344, 0.5972], ["Si", 0.9967, 0.9962, 0.5992], ["Si", 0.1632, 0.3325, 0.5982], ["Si", 0.3314, 0.6702, 0.5997], ["Si", 0.3395, 0.1705, 0.5995], ["Si", 0.499, 0.4992, 0.5983], ["Si", 0.6686, 0.8313, 0.5986], ["Si", 0.4999, 0.9986, 0.5975], ["Si", 0.6705, 0.3395, 0.5974], ["Si", 0.8359, 0.6683, 0.595], ["Si", 0.8298, 0.1673, 0.5976], ["C", 0.1668, 0.6674, 0.5838], ["C", 0.334, 0.0018, 0.5845], ["C", 0.1669, 0.1656, 0.5864], ["C", 0.3317, 0.5012, 0.5859], ["C", 0.5014, 0.8314, 0.585], ["C", 0.5023, 0.3358, 0.584], ["C", 0.666, 0.6652, 0.5841], ["C", 0.8328, 0.0008, 0.585], ["C", 0.6655, 0.1689, 0.5842], ["C", 0.8361, 0.5021, 0.5829], ["C", 0.0013, 0.8356, 0.5834], ["C", 0.9987, 0.3325, 0.5837], ["Si", 0.167, 0.6667, 0.5429], ["Si", 0.3334, 0.0007, 0.5433], ["Si", 0.1666, 0.166, 0.544], ["Si", 0.3329, 0.5005, 0.5438], ["Si", 0.5002, 0.8324, 0.5435], ["Si", 0.5004, 0.3335, 0.5431], ["Si", 0.6659, 0.6661, 0.5429], ["Si", 0.8331, 0.0001, 0.5434], ["Si", 0.6662, 0.1671, 0.5431], ["Si", 0.8336, 0.5001, 0.5423], ["Si", 0.0006, 0.8342, 0.5427], ["Si", 0.9998, 0.333, 0.5428], ["C", 0.1667, 0.5, 0.5294], ["C", 0.3333, 0.8333, 0.5294], ["C", 0.1667, 1.0, 0.5294], ["C", 0.3333, 0.3333, 0.5294], ["C", 0.5, 0.6667, 0.5294], ["C", 0.5, 0.1667, 0.5294], ["C", 0.6667, 0.5, 0.5294], ["C", 0.8333, 0.8333, 0.5294], ["C", 0.6667, 1.0, 0.5294], ["C", 0.8333, 0.3333, 0.5294], ["C", 0.0, 0.6667, 0.5294], ["C", 0.0, 0.1667, 0.5294], ["Si", 0.1667, 0.5, 0.488], ["Si", 0.3333, 0.8333, 0.488], ["Si", 0.1667, 1.0, 0.488], ["Si", 0.3333, 0.3333, 0.488], ["Si", 0.5, 0.6667, 0.488], ["Si", 0.5, 0.1667, 0.488], ["Si", 0.6667, 0.5, 0.488], ["Si", 0.8333, 0.8333, 0.488], ["Si", 0.6667, 1.0, 0.488], ["Si", 0.8333, 0.3333, 0.488], ["Si", 0.0, 0.6667, 0.488], ["Si", 0.0, 0.1667, 0.488], ["C", 0.1667, 0.6667, 0.4743], ["C", 0.3333, 0.0, 0.4743], ["C", 0.1667, 0.1667, 0.4743], ["C", 0.3333, 0.5, 0.4743], ["C", 0.5, 0.8333, 0.4743], ["C", 0.5, 0.3333, 0.4743], ["C", 0.6667, 0.6667, 0.4743], ["C", 0.8333, 0.0, 0.4743], ["C", 0.6667, 0.1667, 0.4743], ["C", 0.8333, 0.5, 0.4743], ["C", 0.0, 0.8333, 0.4743], ["C", 0.0, 0.3333, 0.4743], ["Si", 0.1667, 0.6667, 0.4331], ["Si", 0.3333, 0.0, 0.4331], ["Si", 0.1667, 0.1667, 0.4331], ["Si", 0.3333, 0.5, 0.4331], ["Si", 0.5, 0.8333, 0.4331], ["Si", 0.5, 0.3333, 0.4331], ["Si", 0.6667, 0.6667, 0.4331], ["Si", 0.8333, 0.0, 0.4331], ["Si", 0.6667, 0.1667, 0.4331], ["Si", 0.8333, 0.5, 0.4331], ["Si", 0.0, 0.8333, 0.4331], ["Si", 0.0, 0.3333, 0.4331], ["C", 1.0, 0.5, 0.4195], ["C", 0.1667, 0.8333, 0.4195], ["C", 0.0, 0.0, 0.4195], ["C", 0.1667, 0.3333, 0.4195], ["C", 0.3333, 0.6667, 0.4195], ["C", 0.3333, 0.1667, 0.4195], ["C", 0.5, 0.5, 0.4195], ["C", 0.6667, 0.8333, 0.4195], ["C", 0.5, 1.0, 0.4195], ["C", 0.6667, 0.3333, 0.4195], ["C", 0.8333, 0.6667, 0.4195], ["C", 0.8333, 0.1667, 0.4195], ["Si", 1.0, 0.5, 0.3782], ["Si", 0.1667, 0.8333, 0.3782], ["Si", 0.0, 0.0, 0.3782], ["Si", 0.1667, 0.3333, 0.3782], ["Si", 0.3333, 0.6667, 0.3782], ["Si", 0.3333, 0.1667, 0.3782], ["Si", 0.5, 0.5, 0.3782], ["Si", 0.6667, 0.8333, 0.3782], ["Si", 0.5, 1.0, 0.3782], ["Si", 0.6667, 0.3333, 0.3782], ["Si", 0.8333, 0.6667, 0.3782], ["Si", 0.8333, 0.1667, 0.3782], ["C", 0.1667, 0.6667, 0.3644], ["C", 0.3333, 0.0, 0.3644], ["C", 0.1667, 0.1667, 0.3644], ["C", 0.3333, 0.5, 0.3644], ["C", 0.5, 0.8333, 0.3644], ["C", 0.5, 0.3333, 0.3644], ["C", 0.6667, 0.6667, 0.3644], ["C", 0.8333, 0.0, 0.3644], ["C", 0.6667, 0.1667, 0.3644], ["C", 0.8333, 0.5, 0.3644], ["C", 0.0, 0.8333, 0.3644], ["C", 0.0, 0.3333, 0.3644], ["H", 0.1667, 0.6667, 0.3411], ["H", 0.3333, 0.0, 0.3411], ["H", 0.1667, 0.1667, 0.3411], ["H", 0.3333, 0.5, 0.3411], ["H", 0.5, 0.8333, 0.3411], ["H", 0.5, 0.3333, 0.3411], ["H", 0.6667, 0.6667, 0.3411], ["H", 0.8333, 0.0, 0.3411], ["H", 0.6667, 0.1667, 0.3411], ["H", 0.8333, 0.5, 0.3411], ["H", 0.0, 0.8333, 0.3411], ["H", 0.0, 0.3333, 0.3411], ["Si", 0.9966, 0.4955, 0.9996], ["Si", 0.1684, 0.8306, 0.9986], ["Si", 0.001, 0.9956, 0.9978], ["Si", 0.1723, 0.335, 0.9986], ["Si", 0.3339, 0.6683, 0.0004], ["Si", 0.3337, 0.1681, 0.9999], ["Si", 0.5013, 0.4988, 0.0027], ["Si", 0.6634, 0.8328, 0.0022], ["Si", 0.4984, 0.0017, 0.0009], ["Si", 0.6647, 0.3294, 0.0003], ["Si", 0.8285, 0.6642, 0.9995], ["Si", 0.8313, 0.1648, 0.0008], ["C", 0.1645, 0.6632, 0.0131], ["C", 0.3309, 1.0, 0.0136], ["C", 0.1651, 0.1647, 0.0123], ["C", 0.3346, 0.5016, 0.0138], ["C", 0.4989, 0.8352, 0.0143], ["C", 0.5001, 0.3316, 0.0144], ["C", 0.6664, 0.6672, 0.0149], ["C", 0.8349, 0.9982, 0.0127], ["C", 0.6655, 0.1653, 0.0147], ["C", 0.8307, 0.4988, 0.013], ["C", 0.9996, 0.8296, 0.012], ["C", 0.0025, 0.3317, 0.013], ["Si", 0.1659, 0.6658, 0.0546], ["Si", 0.3325, 0.0, 0.0548], ["Si", 0.1659, 0.1659, 0.0543], ["Si", 0.3329, 0.5003, 0.055], ["Si", 0.4996, 0.8338, 0.0553], ["Si", 0.5001, 0.3325, 0.0553], ["Si", 0.6669, 0.6668, 0.0556], ["Si", 0.8342, 0.9998, 0.0546], ["Si", 0.6661, 0.1664, 0.0553], ["Si", 0.8327, 0.4999, 0.0546], ["Si", 0.0001, 0.8325, 0.0542], ["Si", 0.0011, 0.3332, 0.0545], ["C", 0.1667, 0.5, 0.0686], ["C", 0.3333, 0.8333, 0.0686], ["C", 0.1667, 1.0, 0.0686], ["C", 0.3333, 0.3333, 0.0686], ["C", 0.5, 0.6667, 0.0686], ["C", 0.5, 0.1667, 0.0686], ["C", 0.6667, 0.5, 0.0686], ["C", 0.8333, 0.8333, 0.0686], ["C", 0.6667, 1.0, 0.0686], ["C", 0.8333, 0.3333, 0.0686], ["C", 0.0, 0.6667, 0.0686], ["C", 0.0, 0.1667, 0.0686], ["Si", 0.1667, 0.5, 0.1099], ["Si", 0.3333, 0.8333, 0.1099], ["Si", 0.1667, 1.0, 0.1099], ["Si", 0.3333, 0.3333, 0.1099], ["Si", 0.5, 0.6667, 0.1099], ["Si", 0.5, 0.1667, 0.1099], ["Si", 0.6667, 0.5, 0.1099], ["Si", 0.8333, 0.8333, 0.1099], ["Si", 0.6667, 1.0, 0.1099], ["Si", 0.8333, 0.3333, 0.1099], ["Si", 0.0, 0.6667, 0.1099], ["Si", 0.0, 0.1667, 0.1099], ["C", 0.1667, 0.6667, 0.1236], ["C", 0.3333, 0.0, 0.1236], ["C", 0.1667, 0.1667, 0.1236], ["C", 0.3333, 0.5, 0.1236], ["C", 0.5, 0.8333, 0.1236], ["C", 0.5, 0.3333, 0.1236], ["C", 0.6667, 0.6667, 0.1236], ["C", 0.8333, 0.0, 0.1236], ["C", 0.6667, 0.1667, 0.1236], ["C", 0.8333, 0.5, 0.1236], ["C", 0.0, 0.8333, 0.1236], ["C", 0.0, 0.3333, 0.1236], ["Si", 0.1667, 0.6667, 0.1648], ["Si", 0.3333, 0.0, 0.1648], ["Si", 0.1667, 0.1667, 0.1648], ["Si", 0.3333, 0.5, 0.1648], ["Si", 0.5, 0.8333, 0.1648], ["Si", 0.5, 0.3333, 0.1648], ["Si", 0.6667, 0.6667, 0.1648], ["Si", 0.8333, 0.0, 0.1648], ["Si", 0.6667, 0.1667, 0.1648], ["Si", 0.8333, 0.5, 0.1648], ["Si", 0.0, 0.8333, 0.1648], ["Si", 0.0, 0.3333, 0.1648], ["C", 1.0, 0.5, 0.1784], ["C", 0.1667, 0.8333, 0.1784], ["C", 0.0, 0.0, 0.1784], ["C", 0.1667, 0.3333, 0.1784], ["C", 0.3333, 0.6667, 0.1784], ["C", 0.3333, 0.1667, 0.1784], ["C", 0.5, 0.5, 0.1784], ["C", 0.6667, 0.8333, 0.1784], ["C", 0.5, 1.0, 0.1784], ["C", 0.6667, 0.3333, 0.1784], ["C", 0.8333, 0.6667, 0.1784], ["C", 0.8333, 0.1667, 0.1784], ["Si", 1.0, 0.5, 0.2197], ["Si", 0.1667, 0.8333, 0.2197], ["Si", 0.0, 0.0, 0.2197], ["Si", 0.1667, 0.3333, 0.2197], ["Si", 0.3333, 0.6667, 0.2197], ["Si", 0.3333, 0.1667, 0.2197], ["Si", 0.5, 0.5, 0.2197], ["Si", 0.6667, 0.8333, 0.2197], ["Si", 0.5, 1.0, 0.2197], ["Si", 0.6667, 0.3333, 0.2197], ["Si", 0.8333, 0.6667, 0.2197], ["Si", 0.8333, 0.1667, 0.2197], ["C", 0.1667, 0.6667, 0.2335], ["C", 0.3333, 0.0, 0.2335], ["C", 0.1667, 0.1667, 0.2335], ["C", 0.3333, 0.5, 0.2335], ["C", 0.5, 0.8333, 0.2335], ["C", 0.5, 0.3333, 0.2335], ["C", 0.6667, 0.6667, 0.2335], ["C", 0.8333, 0.0, 0.2335], ["C", 0.6667, 0.1667, 0.2335], ["C", 0.8333, 0.5, 0.2335], ["C", 0.0, 0.8333, 0.2335], ["C", 0.0, 0.3333, 0.2335], ["H", 0.1667, 0.6667, 0.2568], ["H", 0.3333, 0.0, 0.2568], ["H", 0.1667, 0.1667, 0.2568], ["H", 0.3333, 0.5, 0.2568], ["H", 0.5, 0.8333, 0.2568], ["H", 0.5, 0.3333, 0.2568], ["H", 0.6667, 0.6667, 0.2568], ["H", 0.8333, 0.0, 0.2568], ["H", 0.6667, 0.1667, 0.2568], ["H", 0.8333, 0.5, 0.2568], ["H", 0.0, 0.8333, 0.2568], ["H", 0.0, 0.3333, 0.2568], ["O", 0.9735, 0.4743, 0.9644], ["O", 0.5991, 0.8323, 0.8604], ["O", 0.6478, 0.8184, 0.9659], ["O", 0.6546, 0.8117, 0.7571], ["O", 0.052, 0.0798, 0.7861], ["O", 0.893, 0.5245, 0.7885], ["O", 0.3436, 0.6891, 0.9647], ["Ta", 0.2365, 0.2459, 0.7689], ["La", 0.5739, 0.1363, 0.6694], ["O", 0.6955, 0.3661, 0.6333], ["Ta", 0.0357, 0.5896, 0.8884], ["O", 0.2278, 0.1951, 0.6809], ["Ta", 0.122, 0.9177, 0.7731], ["O", 0.0049, 0.9808, 0.9618], ["O", 0.0472, 0.0612, 0.8991], ["O", 0.0299, 0.7713, 0.9066], ["O", 0.9544, 0.1535, 0.6833], ["O", 0.7936, 0.6263, 0.6822], ["O", 0.1763, 0.7893, 0.759], ["O", 0.845, 0.6696, 0.6313], ["O", 0.8256, 0.0972, 0.8817], ["Ta", 0.7898, 0.833, 0.7296], ["O", 0.3429, 0.9479, 0.6817], ["Ta", 0.5614, 0.5982, 0.7686], ["O", 0.013, 0.65, 0.8516], ["O", 0.7884, 0.8077, 0.9147], ["O", 0.1423, 0.3281, 0.6342], ["O", 0.3509, 0.189, 0.9639], ["Ta", 0.2699, 0.5306, 0.7154], ["O", 0.0479, 0.6541, 0.6794], ["Ta", 0.9895, 0.3079, 0.6601], ["O", 0.9705, 0.2815, 0.9205], ["O", 0.8379, 0.3574, 0.6807], ["O", 0.8175, 0.1681, 0.9659], ["O", 0.8717, 0.2482, 0.7793], ["O", 0.1262, 0.5327, 0.7428], ["O", 0.2291, 0.3302, 0.9022], ["Ta", 0.6512, 0.6817, 0.942], ["O", 0.6877, 0.8173, 0.6341], ["Ta", 0.6246, 0.9954, 0.8824], ["Ta", 0.0373, 0.2401, 0.8825], ["O", 0.3902, 0.478, 0.6925], ["O", 0.8285, 0.1797, 0.6334], ["O", 0.9813, 0.9109, 0.6914], ["O", 0.6561, 0.1756, 0.916], ["O", 0.4717, 0.3105, 0.9168], ["O", 0.216, 0.6803, 0.9095], ["O", 0.7106, 0.8205, 0.6915], ["O", 0.5842, 0.1959, 0.8008], ["O", 0.4946, 0.4908, 0.634], ["O", 0.5011, 0.9918, 0.6324], ["Ta", 0.9642, 0.1809, 0.8058], ["O", 0.3256, 0.7038, 0.6969], ["O", 0.3059, 0.0915, 0.848], ["O", 0.4975, 0.6825, 0.8054], ["Ta", 0.6765, 0.7927, 0.8266], ["O", 0.5423, 0.0571, 0.8555], ["La", 0.2547, 0.6443, 0.7876], ["Ta", 0.9908, 0.9057, 0.9223], ["O", 0.1819, 0.0715, 0.74], ["O", 0.4852, 0.0056, 0.965], ["O", 0.2973, 0.0909, 0.7877], ["O", 0.0202, 0.8143, 0.8063], ["O", 0.8001, 0.6635, 0.9634], ["O", 0.5105, 0.8767, 0.9148], ["O", 0.1164, 0.4383, 0.6871], ["Ta", 0.0778, 0.1033, 0.7074], ["O", 0.1856, 0.8279, 0.9631], ["O", 0.792, 0.7352, 0.849], ["O", 0.7473, 0.4424, 0.8351], ["O", 0.543, 0.3272, 0.6842], ["O", 0.868, 0.264, 0.8326], ["Ta", 0.49, 0.1638, 0.9359], ["O", 0.0674, 0.4374, 0.8753], ["O", 0.9727, 0.9658, 0.6348], ["O", 0.0625, 0.2047, 0.8439], ["Ta", 0.4071, 0.3508, 0.6655], ["O", 0.9913, 0.491, 0.6326], ["Ta", 0.2472, 0.7715, 0.6643], ["Ta", 0.853, 0.5178, 0.6596], ["O", 0.186, 0.3018, 0.7332], ["O", 0.3178, 0.6834, 0.6352], ["Ta", 0.404, 0.0536, 0.8227], ["O", 0.3921, 0.5958, 0.7511], ["Ta", 0.3334, 0.8192, 0.9366], ["O", 0.32, 0.8574, 0.8132], ["O", 0.2082, 0.3498, 0.9633], ["O", 0.6593, 0.3118, 0.9641], ["Ta", 0.3517, 0.3798, 0.9333], ["O", 0.713, 0.6532, 0.7992], ["O", 0.869, 0.4693, 0.9094], ["O", 0.1654, 0.828, 0.6325], ["O", 0.3435, 0.9969, 0.9189], ["La", 0.9602, 0.6005, 0.7338], ["Ta", 0.8662, 0.6399, 0.8242], ["Ta", 0.8431, 0.3189, 0.9384], ["O", 0.9476, 0.8108, 0.7481], ["Ta", 0.8288, 0.8133, 0.6599], ["O", 0.4352, 0.3903, 0.7746], ["Ta", 0.7789, 0.326, 0.8061], ["O", 0.1601, 0.3448, 0.7923], ["O", 0.9038, 0.0323, 0.7336], ["O", 0.7977, 0.9775, 0.8129], ["O", 0.3672, 0.1944, 0.6346], ["O", 0.5119, 0.5015, 0.9668], ["O", 0.6843, 0.6029, 0.7394], ["O", 0.4796, 0.5737, 0.9192]]}, "definitions": "The barrier for holes is the channel's valence edge less the insulator's, and that for electrons is the insulator's conduction edge less the channel's. By our own rule, the glass's valence edge passes over one filled level for every 20 anions, which in oxides usually puts it 0.2 to 0.7 eV under the highest, and with nitrogen can put it further. Its conduction edge passes over up to as many empty levels that are spread over fewer than ten atoms.", "run_times": ["r²SCAN and HSE06 on the channel's crystal (8 atoms): 8 s on 16 vCPUs (Intel Xeon).", "melt, quench and vibrations of the glass with PET-MAD, 6 runs (102 atoms): 1,970 to 2,643 s each on 4 vCPUs (AMD EPYC).", "r²SCAN relaxation of the glass in the DFT code, 6 runs (102 atoms): 142 to 890 s each on 16 vCPUs (AMD EPYC, Intel Xeon).", "levels of the glass in the DFT code, once with HSE06 and twice with dielectric-dependent PBE0, 6 runs (102 atoms): 246 to 553 s each on 16 vCPUs (AMD EPYC).", "melt and quench of the insulator on the channel with PET-MAD, 10 runs (275 atoms): 1,286 to 1,705 s each on 16 vCPUs (AMD EPYC).", "r²SCAN relaxation of the stack in the DFT code, 10 runs (371 atoms): 244 to 424 s each on 16 vCPUs (AMD EPYC, Intel Xeon)."]}